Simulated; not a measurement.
{"material": "amorphous Ta₄₃Zr₃₅La₂₂ oxide", "nominal_atomic_percent": {"La": 7.09, "O": 67.79, "Ta": 13.85, "Zr": 11.27}, "how_its_cells_were_made": "The learned potential PET-MAD-S 1.6 cooled 6 melts of about 99 atoms (starting temperature 4100 to 4500 K) at 90 to 99 K/ps, with its pressure corrected to DFT's, to 45% of their starting temperature, and then to 300 K in a few ps. VASP, in r²SCAN+rVV10 without spin, then relaxed each glass's atoms and volume at 0 K. Springs kept the hot anions from pairing. So fast a quench leaves more disorder than a real glass has, and the composition may really crystallise or unmix.", "cells": 6, "density": {"method": "The volume that VASP's r²SCAN+rVV10 gave after the learned potential's quench.", "known_error": "It was 4% from the measured density (root mean square) in 45 oxide glasses and dense films.", "g_per_cm3": 6.94}, "thermal_conductivity": {"method": "Calculated by the harmonic theory of Allen and Feldman, in r²SCAN+rVV10 without spin, by our plane-wave PAW DFT code. That relaxed each cell's atoms again at its volume, to 0.003 eV/Å, and found its force constants by perturbation theory, at 500 eV and Γ. They were interpolated to 4×4×4 wavevectors, with the long-ranged forces of the Born charges. A mode's diffusivity sums its couplings to the others by the heat flux, and we gave that sum's delta function a Gaussian's standard deviation of 1 to 1.1 meV, which is four spacings of the lower half of the modes. The modes have Bose–Einstein statistics, and the structure is frozen at every temperature. Anharmonicity, the long free paths of sound waves, any electrons' heat and a film's interfaces are left out.", "known_error": "It usually reads low, and it failed its check on films. For about 55 bulk oxide glasses at room temperature, it gave a median 0.8 of the measured value, and 0.65 to 1.1 for eight in ten. About a quarter of those were measured as diffusivities, which we multiplied by our own heat capacities. For 19 oxide and nitride films the median was 0.8 too, but that range was 0.5 to 1.6, and it predicted the changes between one laboratory's films no better than assuming none. In–Zn and In–Ga–Zn oxides read 0.45 to 0.75, and no oxide of Hf or Zr could be checked. Other temperatures are nearly unchecked, and the cold values can be much lower still, as Si₃N₄'s was at 100 K.", "numerical_tests": "In tests on three to fourteen oxide cells each, other k-points, a higher cutoff or HSE06 moved the value at 300 K by under 2%. Twice the atoms moved Al₂O₃'s by 2%, and SiO₂'s by −1 ± 8%. VASP's force constants, with our own sum, agreed within 3% in two cells.", "cautions": ["Some of these results are doubtful; see the notes after them."], "at_300_k_w_per_m_k": 0.803, "its_standard_error_over_the_cells": 0.009, "by_cell_at_300_k_w_per_m_k": {"1": 0.823, "2": 0.821, "3": 0.797, "4": 0.821, "5": 0.793, "6": 0.765}, "thermal_diffusivity_at_300_k_mm2_per_s": 0.341, "by_temperature_w_per_m_k": {"100 K": 0.408, "150 K": 0.559, "200 K": 0.669, "250 K": 0.747, "300 K": 0.803, "400 K": 0.873, "500 K": 0.913, "600 K": 0.936}, "notes_on_the_results": {"cautions": ["In cell 4, some interpolated modes away from Γ are imaginary, and are left out."]}}, "minimum_thermal_conductivity": {"method": "Cahill and Pohl's formula, for comparison, with the speeds of sound from Voigt's averages of VASP's r²SCAN+rVV10 elastic constants. For those a learned potential proposed how the ions follow a strain.", "known_error": "For about 75 oxides and nitrides, the value at 300 K was a median 1.0 times the measured one, and 0.7 to 1.6 for eight in ten. Such cells' Young's moduli average about a fifth under the measured ones, so the speeds are probably a tenth low.", "longitudinal_and_transverse_speeds_km_per_s": [4.69, 2.4], "at_300_k_w_per_m_k": 0.85, "at_high_temperature_w_per_m_k": 0.94}, "thermodynamics": {"method": "Our harmonic sums over the same r²SCAN+rVV10 modes of our DFT code, at constant volume.", "known_error": "They weren't checked against measurements. They leave out anharmonicity, expansion, the glass transition and the configurational entropy.", "heat_capacity_j_per_g_k": {"100 K": 0.147, "150 K": 0.217, "200 K": 0.271, "250 K": 0.31, "300 K": 0.339, "400 K": 0.377, "500 K": 0.398, "600 K": 0.411}, "vibrational_entropy_at_300_k_j_per_k_and_mole_of_atoms": 20.9, "zero_point_energy_mev_per_atom": 66.9}, "vibrations": {"method": "Our sums over the same harmonic r²SCAN+rVV10 modes and Allen–Feldman diffusivities of our DFT code, with the cells pooled. A participation ratio is 1 where all atoms share a mode's energy equally.", "known_error": "They weren't checked against measurements. In four cells of various glasses, VASP's wavenumbers agreed within about 5 cm⁻¹ (root mean square). So small a cell describes the lowest band poorly, and overstates a localised mode's participation ratio.", "columns": ["per cent of the modes", "their mean diffusivity in mm²/s", "per cent of the conductivity at 300 K", "their mean participation ratio at Γ", "per cent of the infrared intensity at Γ, by the Born charges of every cell"], "by_wavenumber_per_cm": {"0 to 50": [2.3, 0.776, 6.8, 0.18, 0.2], "50 to 100": [8.6, 0.465, 15.2, 0.23, 1.2], "100 to 150": [9.5, 0.397, 14.1, 0.29, 2.3], "150 to 200": [9.1, 0.328, 10.8, 0.38, 4.2], "200 to 250": [9.0, 0.311, 9.8, 0.41, 7.2], "250 to 300": [8.5, 0.31, 8.8, 0.4, 10.7], "300 to 350": [7.6, 0.307, 7.3, 0.38, 11.5], "350 to 400": [6.9, 0.297, 6.0, 0.35, 10.4], "400 to 450": [6.5, 0.282, 5.0, 0.32, 8.6], "450 to 500": [5.7, 0.261, 3.8, 0.28, 8.1], "500 to 550": [5.1, 0.276, 3.3, 0.24, 8.2], "550 to 600": [4.4, 0.279, 2.6, 0.23, 6.7], "600 to 650": [4.5, 0.27, 2.3, 0.24, 8.5], "650 to 700": [3.1, 0.268, 1.4, 0.22, 4.9], "700 to 750": [2.4, 0.333, 1.2, 0.24, 2.5], "750 to 800": [2.4, 0.277, 0.9, 0.2, 2.1], "800 to 850": [2.4, 0.147, 0.4, 0.15, 1.3], "850 to 900": [1.5, 0.076, 0.1, 0.08, 0.8], "900 to 950": [0.7, 0.056, 0.0, 0.06, 0.5]}}, "dielectric_response": {"method": "Perturbation theory in r²SCAN+rVV10 by our DFT code, on a shifted 2×2×2 mesh, with the ions' part from the harmonic modes at Γ. One soft mode can dominate that part in a cell, so these are medians over every cell.", "known_error": "These weren't themselves checked against measurements. In 356 oxide cells both constants were a median 2% above those of a method in VASP, whose static constant erred by about 25% against measured oxides. That one was 1.6 to 1.8 times too high for five of nine films with much La or Zr, and only 0.4 to 0.6 of the four highest measured constants, those of Nb₂O₅, SrTa₂O₆, LaLuO₃ and a bismuth borate.", "electronic_dielectric_constant": 4.51, "static_dielectric_constant": 24.8, "mean_born_charges_e": {"La": 4.41, "O": -2.52, "Ta": 5.78, "Zr": 5.24}}, "run_times": ["r²SCAN+rVV10 relaxation, perturbation theory with a field and Allen–Feldman sums in our DFT code, 6 runs (96 to 103 atoms): 502 to 758 s each on 16 vCPUs (AMD EPYC)."]}